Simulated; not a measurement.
{"formula": "LiVF4", "space_group": "P2/c", "property": "relaxed structure and formation energy", "method": {"name": "r²SCAN+U (U = 1 eV on V)", "program": "dft", "known_error": "On oxides and halides with a U in our tests, it missed measured formation enthalpies by 0.03 eV per atom and volumes by 1% on average. Its competing phases and elements may have used any of our builds. Put on one zero, their energies agreed within 0.13 meV per atom in nine of ten, but about one magnetic run in fifty ended in another state."}, "notes": ["A learned potential took the relaxation's first steps, and DFT finished it. No distortion of lower symmetry was looked for, except any that an order of spins or orbitals brings, so the crystal may be unstable against one.", "The hull is built from a list of measured and predicted phases of these elements, in the same method. Most of those were relaxed by a learned potential and then loosely by DFT, which in a few left the potential's cell as it was.", "The energies of the metals with a U, and of O₂, F₂ and Cl₂, each have a shift that is fitted to measured formation enthalpies.", "In our tests on fluorides of Cr and Co, the method favoured the metal's higher valence by about 0.2 eV per metal atom, which bears on the energy above the hull.", "A label such as F1 counts that element's sites, in the structure's order.", "The formation energy is relative to bcc Li, V's fitted energy and F₂'s fitted energy.", "In our tests on five chlorides and bromides, the gap in r²SCAN with a U was up to 1.5 eV too narrow. We have tested no fluoride, whose gap may be several eV too narrow.", "r²SCAN+U can choose the wrong magnetic order, or give one to a crystal that really has none."], "caution": "Some of these results are doubtful; see the notes after them.", "values": {"formation_energy_eV_per_atom": -3.199, "energy_above_hull_meV_per_atom": 9, "band_gap_eV": 1.85, "gap_is_direct": false, "least_direct_gap_eV": 1.87, "density_g_per_cm3": 3.47, "volume_Å3_per_atom": 10.69, "magnetic_order": "ferromagnetic", "kind_of_order_is_decided_in_this_method": false, "net_moment_μB_per_formula_unit": 2.0, "dimensions_of_bonding": 3, "is_polar": false, "nearest_neighbours_Å": {"V–F": 1.87, "Li–F": 1.99}, "neighbours": {"Li": "6 F (2 at 1.99, 2 at 2.01 and 2 at 2.08 Å) [LiF₆ octahedron, angles 85 to 97°]", "V": "6 F (2 at 1.87, 2 at 1.98 and 2 at 2.02 Å) [VF₆ octahedron, angles 79 to 100°]", "F1": "1 V at 1.87 Å and 2 Li at 1.99 and 2.01 Å", "F2": "2 V at 1.98 and 2.02 Å and 1 Li at 2.08 Å"}, "shortest_distances_of_other_pairs_Å": {"Li–Li": 2.96, "V–V": 3.08, "Li–V": 3.48}, "lowest_mixture_of_other_formulas": [{"formula": "LiV2F7", "space_group": "C2/c", "share_of_atoms": 0.556, "formation_energy_eV_per_atom": -3.197, "structure_is_from": "the Materials Project"}, {"formula": "Li2VF5", "space_group": "C2/c", "share_of_atoms": 0.444, "formation_energy_eV_per_atom": -3.203, "structure_is_from": "the Materials Project"}], "energy_above_that_mixture_meV_per_atom": 1}, "structure": {"cell": {"a": 4.549, "b": 5.512, "c": 5.119, "beta": 91.97}, "sites": [["Li", "2e", 0, 0.1343, 0.25], ["V", "2f", 0.5, 0.6561, 0.25], ["F", "4g", 0.237, 0.1267, 0.5884], ["F", "4g", 0.2787, 0.3843, 0.0833]], "relaxed_in": "r²SCAN+U (U = 1 eV on V)", "before_relaxation": {"source": "a calculated one from the Materials Project", "space_group": "P2/c", "cell": {"a": 4.522, "b": 5.491, "c": 5.109, "beta": 91.61}, "sites": [["Li", "2e", 0, 0.1337, 0.25], ["V", "2f", 0.5, 0.6566, 0.25], ["F", "4g", 0.2363, 0.1253, 0.5869], ["F", "4g", 0.2769, 0.3835, 0.0848]]}}, "notes_on_the_results": {"notes": ["Another state ties with parallel spins, which are shown by convention.", "Through its 6 F, Li shares edges with 2 Li, and corners with 8 V. Through its 6 F, V shares edges with 2 V, and corners with 8 Li.", "The crystal lies 9 meV per atom above another structure of this formula, one from the Materials Project in space group P2_1/c. That structure has a formation energy of −3.208 eV per atom and 10.9 Å³ per atom, and is listed with 12 atoms in its primitive cell. On its own mesh of k-points, that structure's gap is 1.8 eV in r²SCAN+U (a full calculation may find another magnetic order, and a gap that differs by about 1 eV).", "The magnetic order is undecided, since the lowest states are too close to rank with confidence.", "The gap depends on the order: in r²SCAN+U and on the same k-points, another state, with opposed spins and no net moment, has a gap that is 0.05 eV wider.", "Occupations of the d shells' natural orbitals, out of 1 for each spin, with U = 1 eV on V: V, majority 0.99 × 2, 0.23, 0.17, 0.13 and minority 0.19, 0.16, 0.10, 0.07, 0.06.", "The electrons with a U may settle in several states, and this is the lowest that a search found in this cell.", "The band gap is indirect, from a point near k = (0.26, 0, 0.23) to the zone-boundary point k = (0.5, 0, 0). Both edges of the gap belong to the majority spin. The least direct gap within one spin lies at a point near k = (0.26, 0, 0.11). Here k is in the reciprocal axes of the conventional cell."]}, "run_times": {"relaxation_and_ground_state": ["The learned potential PET-OMat, first guess at the structure, which DFT may not use (12 atoms): 7 s on 4 vCPUs (AMD EPYC).", "r²SCAN+U single point, 16 runs: from 12 s (12 atoms, 72 k-points, light settings) to 28 s (12 atoms, 96 k-points, spin-polarised, light settings) on 4 vCPUs (Intel Xeon), summing to 5.4 min.", "r²SCAN+U single point, 10 runs (spin-polarised): from 4 s (24 atoms, 45 k-points, light settings) to 29 s (24 atoms, 168 k-points) on 16 vCPUs, summing to 2.1 min.", "r²SCAN+U search for the lowest filling of the orbitals, 2 runs (12 atoms, 24 k-points, spin-polarised, light settings): 11 to 39 s each on 4 vCPUs (Intel Xeon).", "r²SCAN+U relaxation (12 atoms, 72 k-points, spin-polarised, 10 steps): 10 s on 16 vCPUs (Intel Xeon).", "r²SCAN+U single point with band energies, 2 runs (12 atoms, 336 k-points, spin-polarised): 11 s (bands at 48 k-points) and 17 s (bands at 128 k-points) on 16 vCPUs (Intel Xeon).", "Together these used 69 vCPU-minutes."]}}